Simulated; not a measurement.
{"fragment": "cyclo[CCCHCHCHCH]", "formula": "C6H4", "face": "Mo(110)", "about": "Part of a network of reactions for the thermal atomic layer deposition of Mo on itself. The slab was cut from the crystal at rev-vdW-DF2's lattice (a = 3.149 Å), and is 6.7 Å thick, with its lowest 50% of atoms held. In rev-vdW-DF2's tests of this slab with Cl, CO and an adatom, a finer k-mesh than the energies' moved an energy of adsorption by up to 0.03 eV (1.5%), a wider cell (where the site was the same) by 0.02 eV (0.8%), and more held layers by 0.02 eV (0.9%), where the percentages are of those energies' mean size. ", "method": "Plane-wave PAW DFT. rev-vdW-DF2 made the structures and vibrations, from starts that learned potentials proposed, and r²SCAN+rVV10, optB88-vdW and RPBE are single points on those structures. optB88-vdW is close kin to rev-vdW-DF2, so their agreement shows little, and RPBE has no dispersion, so it binds large fragments too weakly. A star marks what is adsorbed. Each fragment is alone in its cell on a clean face, where a film that grows is crowded and rough. Energies are electronic, with no zero-point energy unless they say so. The slab is Mo64, with its lowest 32 atoms held, in a cell of 1.12 nm² by 25 Å, with a dipole correction. Its k-mesh is 2×2 shifted for structures and 3×3 for energies, which are extrapolated from a Gaussian smearing of 0.2 eV. Each energy had a search for lower electronic states. rev-vdW-DF2's also tested for a magnet, and the other methods have spin only where it found one. Free molecules and solids were relaxed in rev-vdW-DF2 too, in cells and meshes of their own, and each method has one cutoff for them and the slab. Atoms count as bonded within 1.22 times the sum of their covalent radii plus 0.1 Å, and hollows of different stacking aren't told apart. Wavenumbers are with the slab held still, so by the reduced mass the stretch of a bond to one of its atoms is too low, by up to about half where that atom is much the lighter.", "search": "The learned potential PET-MAD relaxed 64 starts, which were made by docking it at random sites. It then tried 32 changes to the lowest. Another learned potential relaxed 96 more starts. DFT relaxed 5 of the proposed structures.", "known_errors": ["Against 9 binding energies of H, O and small molecules on Ru, Rh and Ir, derived from measurements, the mean absolute error was 0.33 eV (29% of the mean size) in rev-vdW-DF2, 0.49 (43%) in r²SCAN+rVV10, 0.33 (29%) in optB88-vdW and 0.29 (25%) in RPBE. In rev-vdW-DF2, all of them were too strong. RPBE's error is mostly that of NH₃ and two alkanes, which it binds too weakly or not at all. In rev-vdW-DF2, 7 differences between them of over 0.2 eV (0.61 on average) were 25% off, and 100% had the right sign. So rev-vdW-DF2 missed our pass mark (0.2 eV and 25%, with differences under 50% off and 85% right in sign). Trends between faces are barely tested. No measured case had a halogen, a precursor or a large ligand, or was on Mo or a compound.", "A random 75 early fragments were searched again, about three times as hard and from another seed. In rev-vdW-DF2 that found a state over 0.1 eV lower (3% of a mean formation energy) in 6 of them, by at most 0.8 eV. The larger ones among them had had about 50 to 65 starts on PET-MAD, where later ones have 112."], "first_starts_that_became_something_else_on_PET-MAD": {"CHCHCHCHCC*": 2, "cyclo[CCCCHCHCH]* + H*": 2}, "formation_energy_eV": {"reaction": "6 CH4(g) → cyclo[CCCHCHCHCH]* + 10 H2(g)", "rev-vdW-DF2": 5.04, "r²SCAN+rVV10": 5.79, "optB88-vdW": 5.02, "RPBE": 6.68, "range": "1.66 eV, 29% of their mean size (0.77 eV without RPBE)", "signs": "agree"}, "in_rev-vdW-DF2": {"bonded": "C to 3 Mo (×2)", "bonds_to_the_slab_Å": {"C1–Mo(s)": [2.2, 2.35, 2.35], "C2–Mo(s)": [2.2, 2.35, 2.35]}, "own_bonds_Å": {"C1–C2": 1.45, "C2–C3": 1.44, "C3–C5": 1.37, "C5–C7": 1.42, "C1–C9": 1.44, "C7–C9": 1.37}, "bader_charge_e": -1.06, "bader_charges_e": {"C1": -0.56, "C2": -0.56, "C3": -0.02, "C5": -0.01, "C7": -0.01, "C9": -0.02}, "work_function_eV": {"clean": 4.84, "with_it": 4.26}, "d_band_centre_of_the_bonded_atoms_when_clean_eV": -0.21, "largest_move_of_a_slab_atom_Å": 0.06, "wavenumbers_cm-1": "61 99 103 220 225 229 390 418 609 629 657 699 804 894 925 957 969 1008 1080 1151 1191 1235 1368 1395 1474 1553 3033 3035 3081 3096", "poses_and_their_eV_above_it_on_the_structures_mesh": [["C to 3 Mo (×2)", 0.0], ["C to 3 Mo (×2); C to 1 Mo (×3); C to 2 Mo", 0.19], ["C to 3 Mo (×2); C to 2 Mo (×2); C to 1 Mo (×2)", 0.34], ["C to 2 Mo (×3); C to 3 Mo; C to 1 Mo (×2)", 0.41], ["C to 3 Mo (×2)", 0.53]], "structure_Å": "C1 0.00 0.00 1.63; C2 -1.19 0.84 1.63; C3 -1.75 1.22 2.90; H4 -2.65 1.85 2.92; C5 -1.18 0.82 4.08; H6 -1.62 1.12 5.03; C7 -0.02 0.00 4.08; H8 0.42 -0.32 5.03; C9 0.56 -0.40 2.90; H10 1.45 -1.03 2.91; Mo(s) -1.51 -0.88 0.06; Mo(s) 1.24 -0.88 0.04; Mo(s) 0.32 1.72 0.06; Mo(s) -2.43 1.72 0.04"}, "run_times": ["a search for a fragment's poses with the learned potential PET-MAD (74 atoms): 162 s on 16 vCPUs (AMD EPYC).", "relaxations with a learned potential, and not DFT (74 atoms): 9 s on one shared H100.", "rev-vdW-DF2 relaxation of a slab, 6 runs (64 to 74 atoms): 29 to 152 s each on 16 vCPUs (AMD EPYC).", "rev-vdW-DF2 single point on a slab, with a search for lower electronic states, 3 runs (64 to 74 atoms): 20 to 320 s each on 16 vCPUs (AMD EPYC).", "r²SCAN+rVV10 single point on a slab, with a search for lower electronic states, 2 runs (64 to 74 atoms): 135 to 166 s each on 16 vCPUs (AMD EPYC).", "optB88-vdW single point on a slab, with a search for lower electronic states, 2 runs (64 to 74 atoms): 41 to 62 s each on 16 vCPUs (AMD EPYC).", "RPBE single point on a slab, with a search for lower electronic states, 2 runs (64 to 74 atoms): 37 to 45 s each on 16 vCPUs (AMD EPYC).", "rev-vdW-DF2 force constants of an adsorbate by finite differences in the DFT code, 2 runs (74 atoms): 367 to 392 s each on 16 vCPUs (AMD EPYC)."]}